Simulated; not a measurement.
{"formula": "K2RuOsP2", "space_group": "P-4m2", "property": "relaxed structure and formation energy", "method": {"name": "r²SCAN+rVV10", "program": "dft", "known_error": "On layered crystals in our tests, it missed measured formation enthalpies by 0.08 eV per atom and volumes by 1.9% on average. Its competing phases and elements may have used any of our builds. Put on one zero, their energies agreed within 0.13 meV per atom in nine of ten, but about one magnetic run in fifty ended in another state."}, "notes": ["The values with spin–orbit coupling rest on a further run, with no atom moved. All the others leave it out.", "The hull is built from a list of measured and predicted phases of these elements, in the same method. Most of those were relaxed by a learned potential and then loosely by DFT, which in a few left the potential's cell as it was.", "In our tests the cohesive energies of 22 transition metals missed by 0.4 eV per atom on average, and a compound carries its elements' errors in proportion.", "The states at the Fermi level are averaged over about 0.1 eV.", "Our list of phases has no other structure of this formula, so none was compared."], "values": {"formation_energy_eV_per_atom": -0.524, "energy_above_hull_meV_per_atom": 0, "cohesive_energy_eV_per_atom": 4.56, "band_gap_eV": 0.0, "states_at_fermi_level_per_eV_per_atom": 0.36, "unenhanced_sommerfeld_coefficient_mJ_per_K2_per_mol_of_atoms": 0.86, "density_g_per_cm3": 4.4, "volume_Å3_per_atom": 27.15, "magnetic_order": "none", "formation_energy_with_spin_orbit_eV_per_atom": -0.516, "band_gap_with_spin_orbit_eV": 0.0, "states_at_fermi_level_with_spin_orbit_per_eV_per_atom": 0.35, "dimensions_of_bonding": 2, "is_polar": false, "nearest_neighbours_Å": {"Os–P": 2.32, "Ru–P": 2.32, "K–P": 3.31}, "neighbours": {"K": "4 P at 3.31 Å [KP₄, all to one side, with angles of 75 and 118°]", "Ru": "4 P at 2.32 Å and 4 Os at 2.84 Å [RuP₄ tetrahedron, angles 105 to 120°]", "Os": "4 P at 2.32 Å and 4 Ru at 2.84 Å [OsP₄ tetrahedron, angles 105 to 120°]", "P": "2 Ru at 2.32 Å, 2 Os at 2.32 Å and 4 K at 3.31 Å [PRu₂Os₂K₄ square antiprism]"}, "shortest_distances_of_other_pairs_Å": {"K–Ru": 3.51, "K–Os": 3.51}, "lowest_mixture_of_other_formulas": [{"formula": "KRuP", "space_group": "P4/nmm", "share_of_atoms": 0.5, "formation_energy_eV_per_atom": -0.639, "structure_is_from": "OQMD"}, {"formula": "K3Os2P3", "space_group": "P2_1/m", "share_of_atoms": 0.444, "formation_energy_eV_per_atom": -0.455, "structure_is_by_analogy": true}, {"formula": "Os", "share_of_atoms": 0.056}], "energy_above_that_mixture_meV_per_atom": -3}, "structure": {"cell": {"a": 4.016, "c": 10.102}, "sites": [["K", "2g", 0, 0.5, 0.2846], ["Ru", "1a", 0, 0, 0], ["Os", "1b", 0.5, 0.5, 0], ["P", "2g", 0, 0.5, 0.8846]], "relaxed_in": "r²SCAN+rVV10", "before_relaxation": {"source": "a calculated one from the Open Quantum Materials Database", "space_group": "P-4m2", "cell": {"a": 4.049, "c": 9.54}, "sites": [["K", "2g", 0, 0.5, 0.3026], ["Ru", "1a", 0, 0, 0], ["Os", "1b", 0.5, 0.5, 0], ["P", "2g", 0, 0.5, 0.8766]]}}, "notes_on_the_results": {"notes": ["DFT reaches this structure both by itself and after a learned potential has taken the relaxation's first steps. No distortion of lower symmetry was looked for, except any that an order of spins or orbitals brings, so the crystal may be unstable against one.", "Through its 4 P, Ru shares edges with 4 Os, and corners with 4 Ru (Ru–P–Ru 120°). Through its 4 P, Os shares edges with 4 Ru, and corners with 4 Os (Os–P–Os 120°). That count leaves out K.", "The strongest bonds, judged by their lengths, form layers, and the shortest contact between those is K–K at 5.20 Å.", "The formation energy is relative to bcc K, hcp Ru, hcp Os and black P (measured enthalpies usually start from red P or else from white P, which lies higher).", "No lower state came from starting with parallel or opposed spins."]}, "run_times": {"relaxation_and_ground_state": ["The learned potential PET-MAD, first guess at the structure, which DFT may not use (6 atoms): 17 s on 4 vCPUs (AMD EPYC).", "r²SCAN+rVV10 single point, 10 runs: from 8 s (6 atoms, 196 k-points, light settings) to 1.8 min (12 atoms, 98 k-points, spin-polarised, light settings) on 4 vCPUs (Intel Xeon), summing to 4.2 min.", "r²SCAN+rVV10 single point (12 atoms, 128 k-points, spin-polarised, light settings): 29 s on 16 vCPUs (AMD EPYC).", "r²SCAN+rVV10 relaxation, 3 runs (6 atoms): from 10 s (100 k-points, 3 steps) to 28 s (256 k-points, 7 steps) on 4 vCPUs (Intel Xeon), summing to 51 s.", "r²SCAN+rVV10 relaxation (6 atoms, 576 k-points, 6 steps): 17 s on 16 vCPUs (Intel Xeon).", "r²SCAN+rVV10 single point with band energies (6 atoms, 294 k-points, bands at 148 k-points): 6 s on 16 vCPUs (Intel Xeon).", "r²SCAN+rVV10 single point with density of states (6 atoms, 147 k-points, 1,176-point k-mesh for the density of states): 13 s on 4 vCPUs (Intel Xeon).", "r²SCAN+rVV10+SOC single point with density of states (6 atoms, 147 k-points, 1,176-point k-mesh for the density of states): 15 s on 16 vCPUs (Intel Xeon).", "Together these used 40 vCPU-minutes."]}}